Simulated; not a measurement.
{"formula": "Nb2Cr3Ru", "space_group": "P6_3/mmc", "property": "Bader charges", "method": {"name": "r²SCAN, with Bader's analysis of the density", "program": "our DFT code", "known_error": "In our tests on over 100 crystals, our DFT code's and VASP's mean charges of an element differed by 0.01 e in the median, and by about 0.3 e at most, in perchlorates, where our DFT code's match a calculation with all the electrons."}, "notes": ["A Bader charge is not an oxidation state: in a salt it's usually smaller, and in an alloy it also counts how the atoms share the space.", "Our own script averages the atoms' charges, and gives any maximum of the density on a bond between two like atoms of a non-metal or metalloid to those atoms.", "Electrons between the atoms, as in an electride, count as an atom's unless the density has a maximum there.", "The remaining notes are on the crystal's structure and ground state.", "r²SCAN puts the magnetic metals Cr, Fe and Co too low in energy beside many of their compounds, so one that has been made can seem unstable, most of all where that element is among its competing phases.", "r²SCAN can give a metal moments that are too large, or that the real one lacks, and can choose the wrong order."], "caution": "The crystal's structure or ground state is in some doubt; see the notes after the results.", "structure": {"cell": {"a": 4.933, "c": 8.264}, "sites": [["Nb", "4f", "1/3", "2/3", 0.0615], ["Cr", "6h", 0.827, 0.654, 0.25], ["Ru", "2a", 0, 0, 0]], "relaxed_in": "r²SCAN", "starting_structure": "a calculated one from the Alexandria database"}, "values": {"mean_charges_e": {"Nb": 0.85, "Cr": -0.03, "Ru": -1.61}, "mean_basin_volumes_Å3": {"Nb": 15.1, "Cr": 12.6, "Ru": 19.1}}, "ground_state": {"method": "r²SCAN", "program": "our DFT code", "energy_above_hull_meV_per_atom": 180, "magnetic_order": "antiferromagnetic"}, "notes_on_the_results": {"notes": ["The remaining notes are on the crystal's structure and ground state.", "In its magnetic order, a distortion strains the crystal by up to 1.1% and shifts atoms by up to 0.05 Å, which is averaged out in the structure that is given."]}, "run_times": {"this_property": ["Our DFT code, r²SCAN single point with Bader charges (24 atoms, 240 k-points, spin-polarised): 3.5 min on 16 vCPUs (Intel Xeon)."]}}